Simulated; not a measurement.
{"formula": "CdP2", "space_group": "I4_122", "property": "electric field gradients and quadrupole couplings", "method": {"name": "r²SCAN", "program": "dft", "known_error": "In our tests on 74 crystals, 83 quadrupole couplings of various elements lay typically 10% from the measured ones, and within 25% four times in five, though small ones can be far off."}, "notes": ["The gradients are for atoms at rest. Vzz is the tensor's principal value of largest size."], "structure": {"cell": {"a": 7.75, "c": 4.481}, "sites": [["Cd", "4a", 0, 0, 0], ["P", "8f", 0.4234, 0.25, 0.125]], "relaxed_in": "r²SCAN", "starting_structure": "a calculated one from the Alexandria database"}, "values": {"sites": {"Cd": {"Vzz_1e21_V_per_m2": 10.6, "asymmetry": 0.29, "Vzz_axis": "at right angles to c"}, "P": {"Vzz_1e21_V_per_m2": 6.57, "asymmetry": 0.69}}}, "ground_state": {"method": "r²SCAN", "program": "dft", "energy_above_hull_meV_per_atom": 20, "magnetic_order": "none"}, "notes_on_the_results": {"notes": ["The remaining notes are on the crystal's structure and ground state.", "The crystal lies 20 meV per atom above another structure of this formula, one from the Materials Project in space group P4_12_12.", "At its size, the gap in r²SCAN is typically 20 to 40% too narrow, by our tests, and can be under half the real one."]}, "run_times": {"this_property": ["r²SCAN single point with electric field gradients (6 atoms, 320 k-points): 6 s on 4 vCPUs (AMD EPYC)."]}}